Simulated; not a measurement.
{"material": "amorphous SiO₂/largely crystalline HfO₂ with an oxide layer of 75% Y and 25% Sc", "family": "dipole layers between amorphous silica and largely crystalline hafnia", "design": {"dopant": "Y", "codopant": "Sc", "share": 25}, "added_cations_1e14_per_cm2": {"Sc": 1.81, "Y": 5.44}, "method": "Learned potentials made this structure. NEP89 quenched the two films, and PET-MAD relaxed them, and then, with every mass set to 25 u, melted the middle of the stack at 5000 K, held it at 3200 K for 4.5 ps, cooled it to 1400 K in 9 ps and then to 100 K, and relaxed it. r²SCAN at 500 eV (PAW, Γ point, dipole correction) then relaxed it for up to 12 steps, towards 0.12 eV/Å. Atoms tagged 0 stayed where the potentials put them, and those tagged 2 moved as one body. The undoped stacks' and crystalline oxides' values were calculated beforehand in the DFT code, with the same PAW files. A threshold shift is the vacuum step of a blank, which is the same stack with a layer of HfO₂, less this stack's.", "check_against_measurements": "This method missed its check: for six elements, differences between mean shifts were 0.32 V off, where 0.25 was allowed and predicting no change gives 0.44. That supports a large change's direction, and not its size. The other quantities are unchecked. Measured with Sc alone, in other stacks: −0.05 V for a whole film of its oxide, with fixed charge taken out (Adachi et al., ECS Transactions 11(4), 157, 2007). Measured with Y alone, in other stacks: −0.14 V for 0.1 nm of its oxide, and −0.22 V for 0.7 nm (Zheng et al., IEEE Transactions on Electron Devices, 2022).", "limits": "There is no silicon channel, gate metal or fixed charge, and the layer was put at the interface by hand. The potentials have no explicit long-range electrostatics. PET-MAD's energies favour large dipoles more than r²SCAN's do, so it probably exaggerates differences between layers. The slab's free faces can set its gap. The melt's height is fixed by an assumed volume for each oxide, which the added thickness mostly repeats.", "note": "This is one small glass. Its step scatters from glass to glass by 0.6 to 1.2 V, depending on the layer, so only the mean of many is a prediction. A state's shares are as the DFT code divides it among the atoms, and another division would give other shares.", "zero_of_the_shifts": "The blank only adds HfO₂ to HfO₂, which should shift nothing, yet its vacuum step lies 0.26 ± 0.05 V from that of the stack with no layer, for an unknown cause. So the zero of these shifts is unsure by about that much, and those from the blank were mostly more negative than the measured ones.", "threshold_shift_of_all_cells_V": {"mean": -0.371, "standard_error": 0.071, "cells": 128, "mean_from_the_stack_with_no_layer": -0.106}, "r2SCAN": {"vacuum_step_hafnia_less_silica_eV": 0.145, "slab_gap_eV": 3.595, "highest_filled_state_shares": {"O": 0.93, "Si": 0.0, "Hf": 0.05, "Sc": 0.0, "Y": 0.02}, "lowest_empty_state_shares": {"O": 0.62, "Si": 0.15, "Hf": 0.01, "Sc": 0.01, "Y": 0.2}, "threshold_shift_V": -1.511, "largest_force_left_eV_per_angstrom": 0.103, "dopants": {"Sc": {"effective_coordination_number": 5.09, "oxygen_bond_angstrom": 2.066, "share_of_its_oxygens_on_Si": 0.18, "share_of_its_oxygens_on_Hf": 0.82}, "Y": {"effective_coordination_number": 5.5, "oxygen_bond_angstrom": 2.27, "share_of_its_oxygens_on_Si": 0.4, "share_of_its_oxygens_on_Hf": 0.63}}, "Si_O_Si_bridges": 41, "oxygens_on_one_Si": 14, "O_O_bonds": 0}, "structure_from_the_learned_potentials": {"cell_angstrom": [10.5, 10.5, 29.0], "elements": "O O O O O Si Si O Si Si Si Si O O O O O O Si O O O Si O Si Si O Si Si O O O O O O Si O O O O Si O O O O Si Si Si O O O Si Si Si O O O O O O O Si O O O Si O O Si Si O O Hf O O O Hf Hf O O O O Hf O O Hf O O Hf O Hf O O O Hf O O O O O Hf Hf O O O O O O O Hf O O O O O O O Hf Hf Hf Hf O O O O O Hf O O Hf Hf O O Hf Hf O O Hf Hf O Hf Hf O O O O Sc O Y O O O Sc O O Y Y O Y O Y Y O O", "tags": "00011101110100101100001110110011101000110001010010101100001001111000111112211211212111211122221112222112222221121112112221112222221211211211122111111111111111111111", "positions_angstrom": [[0.65, 7.372, 8.53], [7.923, 1.244, 8.759], [8.606, 9.774, 5.746], [0.465, 8.423, 15.666], [3.061, 0.412, 10.618], [7.734, 6.962, 9.93], [7.054, 9.508, 6.189], [6.475, 7.69, 10.634], [8.375, 2.756, 9.044], [6.169, 8.037, 12.217], [3.577, 5.791, 7.121], [2.442, 4.136, 16.125], [9.646, 9.429, 8.054], [1.666, 3.479, 5.194], [9.038, 7.92, 10.044], [0.365, 2.667, 7.292], [9.878, 3.891, 11.846], [5.796, 9.616, 12.359], [6.63, 6.561, 6.924], [2.725, 1.775, 6.816], [2.504, 6.864, 6.522], [7.392, 6.573, 8.369], [1.089, 9.701, 16.508], [0.82, 1.574, 11.18], [8.196, 4.22, 11.523], [6.426, 0.661, 8.496], [5.485, 0.758, 9.788], [0.341, 3.074, 10.755], [10.016, 9.482, 6.486], [9.395, 3.806, 5.421], [9.91, 2.846, 9.493], [8.171, 5.669, 10.82], [1.518, 3.994, 14.844], [0.58, 0.2, 6.303], [4.721, 1.598, 12.085], [1.262, 1.297, 7.305], [8.175, 3.65, 7.734], [7.003, 2.709, 5.495], [7.581, 3.237, 10.375], [4.857, 7.173, 12.666], [0.353, 3.848, 6.145], [1.536, 0.612, 8.734], [5.041, 6.431, 7.213], [3.824, 2.978, 9.861], [3.737, 4.37, 6.375], [4.713, 0.145, 13.009], [5.783, 1.675, 5.804], [3.136, 2.977, 5.81], [7.481, 3.973, 12.892], [4.432, 2.27, 5.077], [3.317, 9.896, 13.161], [7.929, 3.869, 6.148], [3.068, 4.478, 9.933], [1.483, 0.352, 10.3], [6.676, 9.743, 7.762], [6.801, 7.912, 6.019], [5.627, 1.62, 7.439], [6.175, 0.134, 5.362], [3.792, 5.305, 11.11], [0.434, 5.36, 6.762], [0.163, 8.031, 6.069], [10.288, 8.552, 9.27], [0.671, 9.434, 10.37], [7.476, 7.663, 13.064], [6.593, 9.624, 16.439], [0.928, 6.899, 6.975], [2.892, 5.455, 8.552], [7.207, 5.324, 6.037], [4.249, 1.519, 10.508], [3.938, 5.822, 12.684], [1.558, 4.09, 10.456], [5.255, 0.861, 14.37], [8.32, 4.882, 16.305], [1.517, 0.158, 21.91], [10.262, 8.264, 23.92], [10.26, 9.209, 20.034], [10.265, 7.734, 18.622], [3.265, 1.575, 22.393], [5.191, 3.907, 18.234], [6.647, 6.328, 16.314], [6.766, 0.205, 23.865], [10.182, 6.538, 20.282], [10.263, 6.823, 22.396], [10.322, 4.057, 19.623], [1.739, 3.899, 17.634], [8.522, 10.385, 19.759], [5.013, 7.938, 22.106], [8.152, 3.881, 18.163], [1.481, 5.146, 19.76], [9.323, 6.042, 14.937], [5.014, 9.411, 23.495], [8.525, 5.41, 21.911], [3.264, 0.206, 23.866], [8.511, 7.936, 22.109], [6.737, 2.565, 18.757], [3.133, 9.291, 20.086], [8.809, 9.797, 14.608], [6.76, 8.264, 23.923], [5.014, 2.689, 22.103], [6.765, 5.454, 23.865], [5.014, 4.161, 23.494], [1.457, 0.011, 19.81], [6.733, 9.341, 19.76], [10.267, 5.455, 23.87], [3.264, 5.456, 23.868], [3.265, 8.266, 23.921], [8.525, 0.158, 21.911], [1.516, 5.408, 21.911], [10.266, 0.204, 23.868], [5.072, 5.274, 19.855], [1.785, 1.33, 18.288], [8.514, 2.687, 22.108], [10.226, 1.237, 20.163], [4.807, 6.438, 18.18], [8.239, 1.21, 18.129], [1.513, 7.936, 22.11], [4.57, 4.69, 13.628], [3.32, 2.586, 18.487], [3.262, 6.826, 22.395], [6.762, 6.825, 22.396], [1.514, 9.411, 23.496], [0.02, 0.408, 16.612], [3.207, 4.04, 19.866], [2.569, 9.84, 15.826], [5.019, 0.162, 21.91], [10.266, 3.014, 23.918], [8.514, 9.41, 23.495], [6.762, 3.015, 23.919], [1.517, 2.686, 22.106], [1.516, 4.16, 23.495], [8.507, 5.154, 19.774], [3.266, 3.014, 23.92], [9.555, 3.425, 16.046], [5.114, 5.101, 16.538], [6.763, 1.577, 22.395], [6.793, 6.504, 20.117], [4.619, 9.099, 18.087], [8.518, 4.16, 23.495], [4.927, 10.323, 19.804], [6.765, 1.287, 20.295], [9.098, 7.953, 14.167], [10.266, 1.573, 22.394], [5.015, 5.411, 21.909], [8.838, 6.313, 18.021], [1.466, 6.597, 18.384], [3.365, 1.341, 20.251], [8.451, 10.363, 16.413], [5.028, 1.289, 18.212], [6.65, 7.944, 17.941], [3.224, 5.578, 16.097], [6.76, 3.969, 20.22], [3.68, 3.033, 16.311], [3.172, 7.784, 18.705], [3.323, 6.538, 20.307], [6.575, 3.78, 15.782], [5.833, 3.029, 13.863], [2.043, 8.383, 13.967], [0.175, 7.554, 13.083], [4.669, 0.034, 16.36], [1.376, 9.131, 18.059], [10.284, 2.478, 17.844], [0.43, 5.27, 13.614], [2.477, 6.302, 13.222], [8.755, 9.036, 17.988]]}, "structure_after_r2SCAN": {"cell_angstrom": [10.5, 10.5, 29.0], "elements": "O O O O O Si Si O Si Si Si Si O O O O O O Si O O O Si O Si Si O Si Si O O O O O O Si O O O O Si O O O O Si Si Si O O O Si Si Si O O O O O O O Si O O O Si O O Si Si O O Hf O O O Hf Hf O O O O Hf O O Hf O O Hf O Hf O O O Hf O O O O O Hf Hf O O O O O O O Hf O O O O O O O Hf Hf Hf Hf O O O O O Hf O O Hf Hf O O Hf Hf O O Hf Hf O Hf Hf O O O O Sc O Y O O O Sc O O Y Y O Y O Y Y O O", "tags": "00011101110100101100001110110011101000110001010010101100001001111000111112211211212111211122221112222112222221121112112221112222221211211211122111111111111111111111", "positions_angstrom": [[0.65, 7.372, 8.53], [7.923, 1.244, 8.759], [8.606, 9.774, 5.746], [0.111, 8.599, 15.486], [3.036, 0.388, 10.642], [7.703, 7.0, 9.917], [7.054, 9.508, 6.189], [6.413, 7.748, 10.526], [8.355, 2.759, 9.045], [6.073, 8.102, 12.104], [3.577, 5.791, 7.121], [2.052, 4.285, 15.92], [9.646, 9.429, 8.054], [1.666, 3.479, 5.194], [9.016, 7.941, 10.036], [0.365, 2.667, 7.292], [9.791, 3.908, 11.794], [5.785, 9.705, 12.233], [6.63, 6.561, 6.924], [2.725, 1.775, 6.816], [2.504, 6.864, 6.522], [7.392, 6.573, 8.369], [0.668, 9.908, 16.336], [0.8, 1.587, 11.178], [8.125, 4.254, 11.483], [6.426, 0.661, 8.496], [5.447, 0.763, 9.759], [0.294, 3.082, 10.756], [10.016, 9.482, 6.486], [9.395, 3.806, 5.421], [9.885, 2.816, 9.485], [8.137, 5.702, 10.787], [1.198, 4.088, 14.595], [0.58, 0.2, 6.303], [4.677, 1.657, 12.041], [1.262, 1.297, 7.305], [8.175, 3.65, 7.734], [7.003, 2.709, 5.495], [7.524, 3.262, 10.338], [4.716, 7.294, 12.501], [0.353, 3.848, 6.145], [1.536, 0.612, 8.734], [5.041, 6.431, 7.213], [3.763, 2.967, 9.823], [3.737, 4.37, 6.375], [4.786, 0.231, 13.0], [5.783, 1.675, 5.804], [3.136, 2.977, 5.81], [7.376, 4.081, 12.844], [4.432, 2.27, 5.077], [3.437, 9.96, 13.366], [7.929, 3.869, 6.148], [3.023, 4.472, 9.94], [1.46, 0.362, 10.302], [6.676, 9.743, 7.762], [6.801, 7.912, 6.019], [5.627, 1.62, 7.439], [6.175, 0.134, 5.362], [3.733, 5.245, 11.161], [0.434, 5.36, 6.762], [0.163, 8.031, 6.069], [10.28, 8.551, 9.273], [0.657, 9.442, 10.362], [7.347, 7.661, 12.943], [6.186, 9.677, 16.218], [0.928, 6.899, 6.975], [2.892, 5.455, 8.552], [7.207, 5.324, 6.037], [4.207, 1.517, 10.481], [3.794, 5.962, 12.67], [1.498, 4.101, 10.418], [5.36, 1.021, 14.302], [7.983, 5.063, 16.137], [1.09, 0.289, 21.671], [9.834, 8.394, 23.681], [9.832, 9.356, 19.827], [9.844, 7.892, 18.416], [2.837, 1.706, 22.154], [4.768, 4.062, 17.996], [6.272, 6.438, 16.061], [6.339, 0.336, 23.626], [9.753, 6.685, 20.052], [9.835, 6.954, 22.157], [9.926, 4.211, 19.412], [1.328, 4.041, 17.404], [8.092, 10.536, 19.522], [4.586, 8.069, 21.867], [7.795, 4.019, 17.965], [1.074, 5.3, 19.537], [9.094, 6.217, 14.804], [4.587, 9.542, 23.256], [8.098, 5.54, 21.672], [2.836, 0.337, 23.627], [8.083, 8.066, 21.87], [6.319, 2.733, 18.498], [2.712, 9.434, 19.851], [8.424, 9.949, 14.402], [6.333, 8.395, 23.684], [4.586, 2.82, 21.864], [6.338, 5.585, 23.626], [4.587, 4.292, 23.254], [1.035, 0.158, 19.585], [6.309, 9.493, 19.516], [9.839, 5.586, 23.631], [2.837, 5.587, 23.629], [2.837, 8.396, 23.682], [8.098, 0.289, 21.672], [1.089, 5.539, 21.672], [9.839, 0.334, 23.629], [4.654, 5.423, 19.602], [1.364, 1.483, 18.065], [8.087, 2.818, 21.869], [9.79, 1.383, 19.904], [4.398, 6.585, 17.916], [7.798, 1.358, 17.874], [1.086, 8.067, 21.87], [4.443, 4.959, 13.765], [2.908, 2.729, 18.26], [2.835, 6.957, 22.156], [6.334, 6.956, 22.157], [1.087, 9.542, 23.256], [-0.431, 0.575, 16.404], [2.788, 4.183, 19.631], [2.141, 10.061, 15.661], [4.591, 0.293, 21.671], [9.838, 3.145, 23.678], [8.087, 9.541, 23.256], [6.335, 3.146, 23.68], [1.089, 2.817, 21.867], [1.089, 4.291, 23.256], [8.094, 5.295, 19.562], [2.839, 3.145, 23.681], [9.204, 3.61, 15.84], [4.714, 5.241, 16.252], [6.336, 1.708, 22.156], [6.375, 6.651, 19.867], [4.195, 9.252, 17.845], [8.09, 4.291, 23.256], [4.504, 10.473, 19.561], [6.336, 1.444, 20.04], [8.933, 8.135, 14.061], [9.838, 1.704, 22.154], [4.588, 5.542, 21.67], [8.421, 6.47, 17.8], [1.04, 6.76, 18.158], [2.956, 1.489, 20.005], [7.993, 10.524, 16.198], [4.615, 1.43, 17.949], [6.243, 8.054, 17.734], [2.78, 5.752, 15.912], [6.338, 4.116, 19.979], [3.297, 3.2, 16.084], [2.76, 7.926, 18.466], [2.908, 6.679, 20.058], [6.25, 3.854, 15.705], [5.688, 3.179, 13.777], [1.846, 8.537, 13.904], [0.015, 7.764, 12.949], [4.291, 0.142, 16.118], [0.944, 9.301, 17.859], [9.86, 2.629, 17.65], [0.182, 5.47, 13.467], [2.314, 6.468, 13.093], [8.345, 9.191, 17.758]]}, "run_times": ["melt and quench of 2 cells with the learned potential PET-MAD, 64 runs (164 atoms): 2,374 to 6,176 s each on 4 vCPUs (AMD EPYC, Intel Xeon).", "r²SCAN relaxation, 128 runs (164 atoms): 116 to 1,543 s each on 16 vCPUs (AMD EPYC, Intel Xeon).", "HSE06 single point, 4 runs (164 atoms): 417 to 856 s each on 16 vCPUs (AMD EPYC, Intel Xeon)."]}